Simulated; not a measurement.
{"formula": "Cs3Tl2I3Br2", "space_group": "I4/mmm", "property": "refractive index and optical absorption", "method": {"name": "r²SCAN+rVV10 by independent particles, moved to HSE06's gap, without excitons, local fields, phonons or spin–orbit coupling", "program": "dft", "known_error": "In our tests on 54 crystals with direct gaps over 1.2 eV, it missed the refractive index measured below the gap by 3% on average, while Abbe numbers were about a quarter too high, and absorption near the edge was often only half the measured."}, "notes": ["If p, d or f levels of Tl and I form a band edge, spin–orbit coupling mixes them, which can brighten a weak or forbidden transition, though not one that parity forbids.", "The onsets share the error of HSE06's gap. In our tests on ten halides of Tl or Pb, HSE06 without spin–orbit coupling missed the measured gap by 0.3 eV on average, either way.", "In our tests on five halides of Tl or Pb, HSE06's gap with the coupling was 0.4 to 1.0 eV narrower than the measured one.", "Coordinates of k are in the reciprocal axes of the conventional cell.", "The remaining notes are on the crystal's structure and ground state.", "Without spin–orbit coupling, the gap in r²SCAN+rVV10 of a halide of Tl or Pb is typically about 10% too narrow.", "With spin–orbit coupling a gap in r²SCAN+rVV10 is usually too narrow, so it needn't be nearer the real one than the gap without."], "caution": "Some of these results are doubtful; see the notes after them.", "structure": {"cell": {"a": 5.514, "c": 35.495}, "sites": [["Cs", "2a", 0, 0, 0], ["Cs", "4e", 0, 0, 0.3896], ["Tl", "4e", 0, 0, 0.2087], ["I", "2b", 0, 0, 0.5], ["I", "4e", 0, 0, 0.1053], ["Br", "4d", 0, 0.5, 0.25]], "relaxed_in": "r²SCAN+rVV10", "starting_structure": "a calculated one from the Alexandria database"}, "values": {"refractive_index_at_long_wavelengths": 1.77, "electronic_permittivity": 3.15, "refractive_index_at_589_nm": 1.83, "birefringence_at_long_wavelengths": 0.006, "birefringence_at_589_nm": 0.005, "abbe_number": 19, "onset_of_direct_absorption_at_1_per_μm_eV": 4.17, "onset_above_band_gap_eV": 0.49, "onset_of_direct_absorption_at_10_per_μm_eV": 4.45, "direct_absorption_at_589_nm_per_μm": 0, "efficiency_of_an_ideal_solar_cell_0.5_μm_thick_by_direct_absorption_percent": 0.0}, "ground_state": {"method": "r²SCAN+rVV10", "program": "dft", "energy_above_hull_meV_per_atom": 140, "magnetic_order": "none"}, "notes_on_the_results": {"notes": ["Every transition is moved up by 0.47 eV, which makes the least direct gap 4.00 eV, as in HSE06. The band gap in HSE06 is 3.68 eV, and without phonons nothing is absorbed between the two.", "The transition across r²SCAN+rVV10's least direct gap, at the zone-boundary point k = (0, 0, 1), is forbidden or nearly so: its Kane energy 2|p|²/m is under 0.01 eV. The first transition at that point whose mean Kane energy is 1 eV or more lies 0.56 eV higher.", "The polarisations' onsets lie close together: their spread, from where one reaches 1 per μm to where all do, is 0.01 eV.", "Up to 11 eV, the mean ε₂, smoothed by 0.1 eV, has peaks of 4.7 at 6.8 eV and 3.6 at 8.3 eV.", "Spin–orbit coupling, which is left out, narrows the least direct gap by 0.16 eV, and may move the onsets by as much."]}, "run_times": {"this_property": ["HSE06 single point with band energies (10 atoms, 25 k-points, bands at 4 k-points): 11 s on 16 vCPUs (AMD EPYC).", "r²SCAN+rVV10 single point with independent-particle optics (10 atoms, 49 k-points, 146 bands, k·p interpolation between the k-points): 33 s on 4 vCPUs (AMD EPYC).", "r²SCAN+rVV10 single point with independent-particle optics (10 atoms, 49 k-points, 1 k-point for the optics, 38 empty bands): 20 s on 4 vCPUs (AMD EPYC).", "Together these used 6.5 vCPU-minutes."]}}